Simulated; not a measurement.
{"formula": "Sc2ZrAs", "space_group": "Cmcm", "property": "relaxed structure and formation energy", "method": {"name": "r²SCAN", "program": "dft", "known_error": "On compounds other than oxides and halides in our tests, it missed measured formation enthalpies by 0.06 eV per atom and volumes by 1.6% on average. Its competing phases and elements may have used any of our builds. Put on one zero, their energies agreed within 0.13 meV per atom in nine of ten, but about one magnetic run in fifty ended in another state."}, "notes": ["A learned potential took the relaxation's first steps, and DFT finished it. No distortion of lower symmetry was looked for, except any that an order of spins or orbitals brings, so the crystal may be unstable against one.", "The hull is built from a list of measured and predicted phases of these elements, in the same method. Most of those were relaxed by a learned potential and then loosely by DFT, which in a few left the potential's cell as it was.", "In our tests the cohesive energies of 22 transition metals missed by 0.4 eV per atom on average, and a compound carries its elements' errors in proportion.", "The states at the Fermi level are averaged over about 0.1 eV.", "A label such as Sc1 counts that element's sites, in the structure's order.", "The formation energy is relative to hcp Sc (ferromagnetic in r²SCAN, unlike the real metal; the moments lower that metal by about 40 meV per Sc atom), ω-Zr (lower in r²SCAN than its usual form) and black As (not its usual form).", "Our list of phases has no other structure of this formula, so none was compared."], "caution": "Some of these results are doubtful; see the notes after them.", "values": {"formation_energy_eV_per_atom": -0.734, "energy_above_hull_meV_per_atom": 102, "cohesive_energy_eV_per_atom": 4.89, "band_gap_eV": 0.0, "states_at_fermi_level_per_eV_per_atom": 0.99, "unenhanced_sommerfeld_coefficient_mJ_per_K2_per_mol_of_atoms": 2.34, "density_g_per_cm3": 5.06, "volume_Å3_per_atom": 21.0, "magnetic_order": "antiferromagnetic", "kind_of_order_is_decided_in_this_method": false, "net_moment_μB_per_formula_unit": 0.0, "dimensions_of_bonding": 3, "is_polar": false, "nearest_neighbours_Å": {"Sc–As": 2.73, "Sc–Zr": 2.91}, "neighbours": {"Sc1": "6 Zr (4 at 2.91 and 2 at 3.23 Å), 2 As at 2.93 Å and 4 Sc (2 at 3.27 and 2 at 3.31 Å)", "Sc2": "5 As (1 at 2.73 and 4 at 2.96 Å), 6 Sc (2 at 3.31 and 4 at 3.64 Å) and 2 Zr at 3.36 Å", "Zr": "8 Sc (4 at 2.91, 2 at 3.23 and 2 at 3.36 Å), 2 As at 2.93 Å and 2 Zr at 3.23 Å", "As": "7 Sc (1 at 2.73, 2 at 2.93 and 4 at 2.96 Å) and 2 Zr at 2.93 Å"}, "lowest_mixture_of_other_formulas": [{"formula": "Sc5As3", "space_group": "Pnma", "share_of_atoms": 0.458, "formation_energy_eV_per_atom": -1.244, "structure_is_from": "the Materials Project"}, {"formula": "ScZr8", "space_group": "P6/mmm", "share_of_atoms": 0.281, "formation_energy_eV_per_atom": -0.02, "structure_is_by_analogy": true}, {"formula": "Sc7As3", "space_group": "I4/mcm", "share_of_atoms": 0.26, "formation_energy_eV_per_atom": -0.996, "structure_is_from": "the Materials Project"}], "energy_above_that_mixture_meV_per_atom": 102}, "structure": {"cell": {"a": 4.073, "b": 19.906, "c": 4.144}, "sites": [["Sc", "4c", 0, 0.0636, 0.25], ["Sc", "4c", 0, 0.695, 0.25], ["Zr", "4c", 0, 0.4377, 0.25], ["As", "4c", 0, 0.8322, 0.25]], "relaxed_in": "r²SCAN", "before_relaxation": {"source": "a calculated one from the Alexandria database", "space_group": "Cmcm", "cell": {"a": 4.072, "b": 19.902, "c": 4.148}, "sites": [["Sc", "4c", 0, 0.0643, 0.25], ["Sc", "4c", 0, 0.6952, 0.25], ["Zr", "4c", 0, 0.4394, 0.25], ["As", "4c", 0, 0.8328, 0.25]]}}, "notes_on_the_results": {"notes": ["Through its 2 As, Sc1 shares edges with 2 Sc, and corners with 8 Sc (Sc–As–Sc 90 to 135°). Through its 5 As, Sc2 shares edges with 10 Sc, and corners with 10 Sc (Sc–As–Sc 129 to 159°). That count leaves out Zr.", "The magnetic order is undecided, since the lowest states are too close to rank with confidence. DFT often gives a metal weak moments that the real one lacks, so this one's may not be real."]}, "run_times": {"relaxation_and_ground_state": ["The learned potential PET-MAD, first guess at the structure, which DFT may not use (8 atoms): 15 s on 4 vCPUs (AMD EPYC).", "r²SCAN single point, 9 runs (8 atoms): from 12 s (320 k-points, light settings) to 54 s (320 k-points, spin-polarised, light settings) on 4 vCPUs (Intel Xeon), summing to 4.4 min.", "r²SCAN single point, 3 runs (spin-polarised): from 20 s (16 atoms, 160 k-points, light settings) to 50 s (8 atoms, 560 k-points) on 16 vCPUs (Intel Xeon), summing to 91 s.", "r²SCAN relaxation, 3 runs (8 atoms): from 10 s (270 k-points, 6 steps) to 57 s (560 k-points, spin-polarised, 5 steps) on 16 vCPUs, summing to 1.8 min.", "r²SCAN single point with band energies (8 atoms, 560 k-points, bands at 254 k-points, spin-polarised): 31 s on 16 vCPUs (AMD EPYC).", "Together these used 80 vCPU-minutes."]}}